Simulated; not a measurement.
{"formula": "KMo3Se3", "space_group": "P6_3/m", "property": "plasma frequency and Fermi velocity", "method": {"name": "r²SCAN", "program": "The DFT code and BoltzTraP2 26.3.1", "known_error": "In our tests on 28 metals, its plasma frequencies missed the measured ones by 13% in the median and were mostly too high, most of all in the magnets Fe and FeSn, at 1.7 and 2.6 times the measured."}, "caution": "Some of these results are doubtful; see the notes after them.", "values": {"plasma_frequency_eV": null, "rms_fermi_velocity_1e5_m_per_s": null, "resistivity_times_mean_free_path_1e-16_ohm_m2": null}, "structure": {"cell": {"a": 9.186, "c": 4.49}, "sites": [["K", "2c", "1/3", "2/3", 0.25], ["Mo", "6h", 0.0313, 0.1789, 0.25], ["Se", "6h", 0.3581, 0.2948, 0.25]], "relaxed_in": "r²SCAN", "starting_structure": "a calculated one from the Materials Project"}, "ground_state": {"method": "r²SCAN", "program": "dft", "energy_above_hull_meV_per_atom": 0, "magnetic_order": "none"}, "notes_on_the_results": {"notes": ["The sums over the Fermi surface are at 300 K, without spin–orbit coupling. The plasma frequency is Drude's, unscreened. All electrons are taken to have one mean free path λ, which isn't calculated. Correlations that make electrons heavier are left out. The figures below failed a check, so they are only a guide, and aren't given as values.", "The plasma frequency is 0.04 eV in the ab plane and 3.08 along c, with a root mean square of 1.78. The root-mean-square velocity is 8.12 × 10⁵ m/s. On their own k-mesh, these sums have 0.043 states per eV and atom at the Fermi level.", "The resistivity times λ is 17000 × 10⁻¹⁶ Ω m² in the ab plane and 50.5 along c, with a harmonic mean of 151. A product of over 999 isn't given as a value, since it is only rough, and the k-mesh's noise can make it far too low.", "With under 0.02 states per eV and atom at the Fermi level the sums are unsure, since the k-meshes may miss or misjudge such small pockets of carriers.", "These figures aren't quite converged: between the two densest k-meshes that were used, the lowest, the middle and the highest plasma frequency differ by 0.00, 0.00 and 0.14 eV, and their root mean square by 4%.", "A plasma frequency under 0.2 eV may be mostly the k-mesh's noise.", "These figures fail our check of the slopes at some points, where the interpolated ones are about 7% too shallow.", "The remaining notes are on the crystal's structure and ground state.", "The ground state's bands, in r²SCAN, touch or overlap only slightly, and that functional can close a real gap."]}, "run_times": {"this_property": ["r²SCAN single point with band energies (14 atoms, 112 k-points, bands at 30 k-points): 28 s on 4 vCPUs (AMD EPYC).", "r²SCAN single point with band energies, 23 runs (14 atoms, 112 k-points): from 11 s (bands at 72 k-points) to 1.7 min (bands at 1,311 k-points) on 16 vCPUs (AMD EPYC), summing to 23 min.", "BoltzTraP2, band interpolation and Boltzmann transport, 5 runs (14 atoms, 3 bands): from 3 s (30 irreducible k-points) to 10 s (1,428 irreducible k-points) on 4 vCPUs (AMD EPYC), summing to 24 s.", "BoltzTraP2, band interpolation and Boltzmann transport, 2 runs (14 atoms, 3 bands): 66 s (4,230 irreducible k-points) and 11 min (11,802 irreducible k-points) on 32 vCPUs (Intel Xeon).", "Together these used 12 vCPU-hours."]}}